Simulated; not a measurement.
{"formula": "DyBi2O4I", "space_group": "P4/mmm", "property": "lattice thermal conductivity", "of": {"temperature_K": 600}, "method": {"name": "the phonons' Boltzmann equation with three-phonon, four-phonon and isotope scattering, and wave-like tunnelling between branches, on forces from r²SCAN", "program": "Our DFT code, phono3py 4.13 and FourPhonon 1.3, with our own scripts for the force constants", "known_error": "In our test of r²SCAN near 300 K on 7 crystals with such strongly damped phonons, it was typically a factor of 1.4 from the measured value, and mostly too low."}, "notes": ["The conductivity is a mean over directions, for the perfect lattice as it is at 0 K, whether or not that survives to this temperature.", "The force constants were fitted to the forces in 90 randomly displaced supercells, with Born charges found by perturbation theory in our DFT code with r²SCAN.", "The strongest bonds set the cubic forces' share, which says little of a loosely held atom.", "The carriers' medians are weighted by the heat that each mode carries, and that of the free path needn't be the product of the other two. These medians follow whichever modes still carry the heat, so more scattering can raise them.", "The carriers' speed along a direction is only its part that way, and the figures that name no direction are of the mean.", "Branches are counted from the lowest at each wavevector.", "The phonons' mesh has 1,125 wavevectors, and a listed mode's share of the heat is that of all its equivalent wavevectors together. The modes nearest Γ also stand for the longer waves that the mesh misses, so their shares, and those of the lowest frequencies, depend on the mesh. The four-phonon rates are sampled at random, so the lifetime and share of a mode that is scattered mostly that way can be far off.", "Tunnelling between branches is in the conductivity, and is left out of the shares of the heat and of the medians.", "The 4f levels of Dy, which scatter phonons and hold heat in a real crystal, are left out.", "Wavevectors q are in the reciprocal axes of the conventional cell.", "The vibrations are calculated without spin–orbit coupling, which can shift them with such heavy atoms.", "Our tests of these vibrations against measurement had no crystal with a partly filled 4f shell in the core.", "The remaining notes are on the crystal's structure and ground state.", "Dy is calculated as trivalent, with its 4f electrons held in the core, so their moment and levels are left out. Its PAW file is pslibrary's, regenerated with an added f projector that was set by agreement with VASP.", "The gap in r²SCAN is typically 20 to 30% too narrow, by our tests.", "With spin–orbit coupling a gap in r²SCAN is usually too narrow, so it needn't be nearer the real one than the gap without.", "The ground state's values with spin–orbit coupling are our DFT code's without it, plus the changes that VASP finds in r²SCAN, since our DFT code can't add it with our PAW files that hold 4f electrons in the core."], "caution": "Some of these results are doubtful; see the notes after them.", "structure": {"cell": {"a": 3.907, "c": 9.677}, "sites": [["Dy", "1a", 0, 0, 0], ["Bi", "2h", 0.5, 0.5, 0.2543], ["O", "4i", 0, 0.5, 0.1414], ["I", "1b", 0, 0, 0.5]], "relaxed_in": "r²SCAN", "starting_structure": "a measured one from the Crystallography Open Database"}, "values": {"conductivity_W_per_m_K": 2.7, "conductivity_by_axis_W_per_m_K": {"a": 3.6, "b": 3.6, "c": 0.73}, "isotopically_pure_conductivity_W_per_m_K": 2.7, "conductivity_in_100_nm_grains_W_per_m_K": 2.3, "conductivity_by_axis_within_one_100_nm_grain_W_per_m_K": {"a": 3.1, "b": 3.1, "c": 0.57}, "frequency_below_which_heat_is_carried_in_100_nm_grains_cm-1": {"50%": 72, "90%": 318}, "percent_of_heat_by_the_lowest_three_branches_in_100_nm_grains": 49, "lattice_thermal_diffusivity_mm2_per_s": 1.2, "isochoric_heat_capacity_MJ_per_m3_K": 2.15, "heat_carriers": {"median_free_path_nm": 7.1, "median_speed_km_per_s": 1.9, "median_lifetime_ps": 4.3, "percent_of_heat_capacity_that_carries_half_the_heat": 3.6}, "heat_carriers_along_the_best_direction": {"median_speed_km_per_s": 1.7, "median_lifetime_ps": 3.9, "percent_of_heat_capacity_that_carries_half_the_heat": 2.7}, "heat_carriers_along_the_worst_direction": {"median_speed_km_per_s": 1.5, "median_lifetime_ps": 19, "percent_of_heat_capacity_that_carries_half_the_heat": 0.09}, "frequency_below_which_heat_is_carried_cm-1": {"50%": 63, "90%": 306}, "percent_of_heat_by_frequency_cm-1": {"0 to 50": 43, "50 to 100": 34, "100 to 150": 7, "150 to 200": 1, "200 to 250": 1, "250 to 300": 4, "300 to 350": 5, "350 to 400": 2, "over 400": 3}, "percent_of_heat_by_branch": {"1": 14, "2": 22, "3": 19, "4": 4, "5": 5, "6": 5, "7 to 24": 29}, "modes_that_carry_the_most_heat": [{"branch": 2, "at": "q = (1/15, 0, 0)", "equivalent_wavevectors": 4, "frequency_cm-1": 17, "speed_km_per_s": 2.9, "lifetime_ps": 61, "percent_of_heat": 3.6}, {"branch": 3, "at": "q = (1/15, 0, 0)", "equivalent_wavevectors": 4, "frequency_cm-1": 25, "speed_km_per_s": 4.3, "lifetime_ps": 26, "percent_of_heat": 3.5}, {"branch": 1, "at": "q = (1/15, 0, 1/5)", "equivalent_wavevectors": 8, "frequency_cm-1": 19, "speed_km_per_s": 2.0, "lifetime_ps": 42, "percent_of_heat": 2.4}, {"branch": 2, "at": "q = (1/15, 1/15, 0)", "equivalent_wavevectors": 4, "frequency_cm-1": 18, "speed_km_per_s": 2.2, "lifetime_ps": 56, "percent_of_heat": 1.7}, {"branch": 2, "at": "q = (1/15, 0, 1/5)", "equivalent_wavevectors": 8, "frequency_cm-1": 21, "speed_km_per_s": 2.5, "lifetime_ps": 19, "percent_of_heat": 1.7}, {"branch": 3, "at": "q = (1/15, 0, 1/5)", "equivalent_wavevectors": 8, "frequency_cm-1": 30, "speed_km_per_s": 3.4, "lifetime_ps": 10, "percent_of_heat": 1.6}, {"branch": 3, "at": "q = (1/15, 1/15, 1/5)", "equivalent_wavevectors": 8, "frequency_cm-1": 40, "speed_km_per_s": 3.8, "lifetime_ps": 8.2, "percent_of_heat": 1.5}, {"branch": 3, "at": "q = (1/15, 1/15, 0)", "equivalent_wavevectors": 4, "frequency_cm-1": 37, "speed_km_per_s": 4.2, "lifetime_ps": 13, "percent_of_heat": 1.4}], "heat_capacity_weighted_anharmonic_linewidth_percent_of_frequency": 7.2, "cubic_forces_at_classical_thermal_displacements_percent_of_harmonic": 22, "four_phonon_percent_of_heat_carrying_phonons_scattering": 17, "tunnelling_percent_of_conductivity": 12}, "ground_state": {"method": "r²SCAN", "program": "our DFT code", "energy_above_hull_meV_per_atom": 0, "magnetic_order_without_4f_moments": "none"}, "notes_on_the_results": {"notes": ["The conductivity would be 31% higher without four-phonon scattering, and 1% lower in the relaxation-time approximation.", "Our own correction for the longest sound waves, which phono3py's mesh samples poorly, gives 7% of the conductivity.", "The grains' walls are taken to scatter every phonon. The conductivity in grains includes 0.31 W/(m K) of tunnelling, which was calculated again with the walls' scattering added to the modes' widths. The values by axis within one grain include tunnelling.", "Tunnelling isn't calculated again for the mean values without four-phonon scattering and with one isotope of each element, but is held at 0.31 W/(m K).", "By the fitted force constants, the lowest optical mode at Γ is 57 cm⁻¹, moving the atoms mostly perpendicular to c, with 83% of its kinetic energy on I and 13% on Bi; and the lowest mode of the waves that double the cell, at Z, is 23 cm⁻¹, moving the atoms mostly perpendicular to c, with 67% of its kinetic energy on Bi and 25% on Dy. Under 40 cm⁻¹ the fit can be off by tens of cm⁻¹, and can hide a weak instability. A mode can be low because its atoms are heavy, so these shares needn't show which atom is held most loosely.", "At 600 K its phonons are strongly damped. Heat then also shifts their frequencies, which is left out, and can change the value by a third or more.", "A separate calculation of its harmonic spectrum, by frozen waves, found no imaginary mode at its own wavevectors.", "The remaining notes are on the crystal's structure and ground state.", "The ground state's band edges weren't searched for again with spin–orbit coupling, so its gap with that may be too wide."]}, "run_times": {"this_property": ["Drawing of randomly displaced supercells: 1 s on 4 vCPUs (AMD EPYC).", "Our DFT code, r²SCAN single point, 64 runs: from 13 s (24 atoms, 12 k-points) to 31 s (40 atoms, 2×2×2 k-mesh) on 4 vCPUs (AMD EPYC), summing to 25 min.", "Our DFT code, r²SCAN single point, 30 runs: from 9 s (40 atoms, 10 k-points) to 22 s (40 atoms, 3×3×3 k-mesh) on 16 vCPUs (AMD EPYC), summing to 6.4 min.", "Our DFT code, r²SCAN DFPT permittivity and Born charges with their ground state (8 atoms, 100 k-points, 400-point k-mesh for the field's response in a reduced basis, 864-point k-mesh for the sum of the electric susceptibility): 2.3 min on 4 vCPUs (AMD EPYC).", "phono3py and FourPhonon, phonon Boltzmann transport with three-phonon scattering and randomly sampled four-phonon processes, after a fit of force constants to given forces (8 atoms, 1,125 three-phonon q-points): 2.2 min on 16 vCPUs (Intel Xeon).", "Together these used 4.1 vCPU-hours."]}}